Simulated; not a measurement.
{"formula": "HgAl2Se4", "space_group": "I-4", "property": "electric field gradients and quadrupole couplings", "method": {"name": "r²SCAN", "program": "dft", "known_error": "These runs use's own PAW data, which differ from the ground state's."}, "notes": ["The gradients are for atoms at rest. Vzz is the tensor's principal value of largest size. A coupling is the size of eQVzz/h, for the isotope's tabulated quadrupole moment Q (Stone, IAEA, INDC(NDS)-0833, 2021). A site's number counts its element's sites in the structure's order.", "Spin–orbit coupling is left out, which can move the gradients at and beside Hg. In our tests it moved some heavy elements' by next to nothing, and Bi's in Bi₂Se₃ by over half.", "We haven't compared a gradient at Hg with measurement, so the known error doesn't cover it.", "The remaining notes are on the crystal's structure and ground state.", "The gap in r²SCAN is typically 20 to 30% too narrow, by our tests.", "With spin–orbit coupling a gap in r²SCAN is usually too narrow, so it needn't be nearer the real one than the gap without."], "caution": "The crystal's structure or ground state is in some doubt; see the notes after the results.", "values": {"sites": {"Hg": {"Vzz_1e21_V_per_m2": 6.11, "asymmetry": 0.0, "Vzz_axis": "along c", "isotope": "201Hg", "quadrupole_coupling_size_MHz": 57.2, "highest_NQR_line_MHz": 28.6}, "Al1": {"Vzz_1e21_V_per_m2": -0.56, "asymmetry": 0.0, "isotope": "27Al", "quadrupole_coupling_size_MHz": 1.97, "highest_NQR_line_MHz": 0.592}, "Al2": {"Vzz_1e21_V_per_m2": 0.45, "asymmetry": 0.0, "isotope": "27Al", "quadrupole_coupling_size_MHz": 1.61, "highest_NQR_line_MHz": 0.484}, "Se": {"Vzz_1e21_V_per_m2": -15.5, "asymmetry": 0.11}}}, "structure": {"cell": {"a": 5.811, "c": 10.819}, "sites": [["Hg", "2a", 0, 0, 0], ["Al", "2b", 0, 0, 0.5], ["Al", "2c", 0, 0.5, 0.25], ["Se", "8g", 0.2279, 0.2307, 0.6377]], "relaxed_in": "r²SCAN", "starting_structure": "a measured one from the Crystallography Open Database"}, "ground_state": {"method": "r²SCAN", "program": "dft", "energy_above_hull_meV_per_atom": 0, "magnetic_order": "none"}, "notes_on_the_results": {"notes": ["The remaining notes are on the crystal's structure and ground state.", "Learned potentials relaxed some other structures of this formula and put them higher, and DFT didn't calculate them, so one may still be lower."]}, "run_times": {"this_property": ["r²SCAN single point with electric field gradients (7 atoms, 200 k-points): 26 s on 4 vCPUs (Intel Xeon)."]}}